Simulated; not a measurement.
{"formula": "Co3Sb(PO4)4", "space_group": "Pm", "property": "refractive index and optical absorption", "method": {"name": "r²SCAN+U by independent particles, moved to HSE06's gap, without excitons, local fields, phonons or spin–orbit coupling", "program": "dft", "known_error": "We have no test on magnets, and in our tests on 54 other crystals with direct gaps over 1.2 eV, it missed the refractive index measured below the gap by 3% on average."}, "notes": ["The onsets share the error of HSE06's gap. In our tests on 44 magnetic insulators of 3d metals, HSE06 missed the measured gap, mostly an edge of absorption, by 0.7 eV on average, and was usually too wide.", "The remaining notes are on the crystal's structure and ground state.", "In our tests on oxides, the gap in r²SCAN with a U missed measured ones by 0.5 eV on average, and was about as often too wide as too narrow.", "r²SCAN+U can choose the wrong magnetic order, or give one to a crystal that really has none."], "caution": "Some of these results are doubtful; see the notes after them.", "values": {"refractive_index_at_long_wavelengths": 1.85, "electronic_permittivity": 3.43, "refractive_index_at_589_nm": 1.82, "refractive_index_at_589_nm_by_polarisation": {"at 44° from b": 1.9, "at 49° from b": 1.83, "at 23° from c": 1.99}, "birefringence_at_long_wavelengths": 0.092, "birefringence_at_589_nm": 0.16, "abbe_number": null, "onset_of_direct_absorption_at_1_per_μm_eV": 1.94, "onset_above_band_gap_eV": 0.01, "onset_of_direct_absorption_at_10_per_μm_eV": 2.08, "direct_absorption_at_589_nm_per_μm": 11, "efficiency_of_an_ideal_solar_cell_0.5_μm_thick_by_direct_absorption_percent": 17.5}, "structure": {"cell": {"a": 4.833, "b": 5.827, "c": 9.785, "beta": 89.81}, "sites": [["Co", "1a", 0, 0, 0], ["Co", "1a", 0.363, 0, 0.4857], ["Co", "1b", 0.5182, 0.5, 0.03], ["Sb", "1b", 0.8784, 0.5, 0.5523], ["P", "1a", 0.5626, 0, 0.171], ["P", "1a", 0.8409, 0, 0.6874], ["P", "1b", 0.0597, 0.5, 0.8595], ["P", "1b", 0.3063, 0.5, 0.3576], ["O", "1a", 0.1424, 0, 0.655], ["O", "1a", 0.2509, 0, 0.1418], ["O", "1a", 0.5991, 0, 0.325], ["O", "1a", 0.7644, 0, 0.835], ["O", "1b", 0.1434, 0.5, 0.699], ["O", "1b", 0.2812, 0.5, 0.2085], ["O", "1b", 0.6141, 0.5, 0.4016], ["O", "1b", 0.7493, 0.5, 0.8599], ["O", "2c", 0.1449, 0.3005, 0.4353], ["O", "2c", 0.1982, 0.2901, 0.9246], ["O", "2c", 0.7111, 0.2053, 0.1008], ["O", "2c", 0.6901, 0.2091, 0.6089]], "relaxed_in": "r²SCAN+U (U = 2.3 eV on Co)", "starting_structure": "a calculated one from the Materials Project"}, "ground_state": {"method": "r²SCAN+U", "program": "dft", "energy_above_hull_meV_per_atom": 78, "magnetic_order": "antiferromagnetic", "kind_of_order_is_decided_in_this_method": false}, "notes_on_the_results": {"notes": ["Every transition is moved up by 0.97 eV, which makes the least direct gap 1.94 eV, as in HSE06. That is also its band gap, to within 0.02 eV.", "The transition across r²SCAN+U's least direct gap is forbidden or nearly so: its Kane energy 2|p|²/m is under 0.01 eV. No transition at that point up to 3.0 eV higher has a mean Kane energy of 1 eV.", "Some polarisation reaches 1 per μm at 1.94 eV, and at 2.09 eV all of them do, a spread of 0.15 eV. The first polarisation lies at 44° from b and the last at 32° from c, 77° apart. In between, the strongest absorption falls back to 0.45 per μm, at 2.02 eV.", "Up to 9 eV, the mean ε₂, smoothed by 0.1 eV, has 5 peaks, of which the lowest in energy and the most prominent are 0.71 at 2.1 eV, 0.65 at 2.7 eV, 1.0 at 3.1 eV and 1.2 at 5.7 eV.", "Light of 589 nm lies above the direct gap, so the index there is the real part of a complex one, which we haven't tested and which can change fast with the wavelength. The mean index rises by 0.0658 from 656 to 486 nm, for an Abbe number of 11.5, which doesn't count, since the crystal absorbs at or near those wavelengths.", "Sunlight (AM1.5G) offers 16.2 mA/cm² above the band gap of 1.93 eV, of which a film 500 nm thick on a mirror, with no reflection at its front, absorbs 11.7. With only the radiative loss of a perfect absorber with that gap, a film's efficiency would be 17.5%. That is as uncertain as the absorption near the edge.", "The shift exceeds the gap that it corrects, so the strength of the absorption near the edge is uncertain. Where that absorption is strong, the index is uncertain too, even at long wavelengths. In a magnet one shift for all transitions is crude, and those within an ion's own shell, which colour many such crystals, are missing. If p, d or f levels of Sb form a band edge, spin–orbit coupling mixes them, which can brighten a weak or forbidden transition, though not one that parity forbids, and can shrink the spread between polarisations."]}, "run_times": {"this_property": ["HSE06 single point with band energies (48 atoms, 18 k-points, bands at 7 k-points, spin-polarised): 3.2 min on 32 vCPUs (AMD EPYC).", "r²SCAN+U single point with independent-particle optics (48 atoms, 64 k-points, 338 bands, k·p interpolation between the k-points, spin-polarised): 5.1 min on 16 vCPUs (AMD EPYC).", "r²SCAN+U single point with independent-particle optics (48 atoms, 64 k-points, 1 k-point for the optics, 89 empty bands, spin-polarised): 6.2 min on 16 vCPUs (AMD EPYC).", "Together these used 4.7 vCPU-hours."]}}